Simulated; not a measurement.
{"formula": "RbIr(PO4)2", "space_group": "R-3", "property": "plasma frequency and Fermi velocity", "method": {"name": "r²SCAN", "program": "The DFT code and BoltzTraP2 26.3.1", "known_error": "In our tests on 28 metals, its plasma frequencies missed the measured ones by 13% in the median and were mostly too high, most of all in the magnets Fe and FeSn, at 1.7 and 2.6 times the measured."}, "notes": ["BoltzTraP2 interpolated the bands from 1673 irreducible k-points. The sums over the Fermi surface are at 300 K, without spin–orbit coupling. The plasma frequency is Drude's, unscreened. All electrons are taken to have one mean free path λ, which isn't calculated. Correlations that make electrons heavier are left out.", "These are the figures of the magnetic order that is given, and can change much with that order.", "The remaining notes are on the crystal's structure and ground state.", "The ground state's two gaps alone don't show whether spin–orbit coupling has inverted the bands.", "Without a U, r²SCAN can turn an insulating oxide or halide with moments into a metal.", "The magnetic orders were compared without spin–orbit coupling, which is strong on Ir, and can change which is lowest.", "r²SCAN can give a metal moments that are too large, or that the real one lacks, and can choose the wrong order."], "caution": "Some of these results are doubtful; see the notes after them.", "structure": {"cell": {"a": 4.789, "c": 26.158}, "sites": [["Rb", "3a", 0, 0, 0], ["Ir", "3b", 0, 0, 0.5], ["P", "6c", 0, 0, 0.2318], ["O", "6c", 0, 0, 0.2886], ["O", "18f", 0.0158, 0.3781, 0.877]], "relaxed_in": "r²SCAN", "starting_structure": "a calculated one, made by putting other elements into a structure from the Materials Project or the Crystallography Open Database and relaxing it with the learned potential PET-OMat"}, "values": {"plasma_frequency_eV": 0.97, "rms_fermi_velocity_1e5_m_per_s": 1.61, "resistivity_times_mean_free_path_1e-16_ohm_m2": 88.0, "lowest_plasma_frequency_eV": 0.08, "highest_plasma_frequency_eV": 1.18, "resistivity_times_mean_free_path_along_best_axis_1e-16_ohm_m2": 58.9, "resistivity_times_mean_free_path_along_worst_axis_1e-16_ohm_m2": null, "spin_polarisation_of_current_percent": -100}, "ground_state": {"method": "r²SCAN", "program": "dft", "energy_above_hull_meV_per_atom": 13, "magnetic_order": "ferromagnetic", "kind_of_order_is_decided_in_this_method": false}, "notes_on_the_results": {"notes": ["The plasma frequency is 1.18 eV in the ab plane and 0.08 along c, with a root mean square of 0.97.", "The resistivity times λ is 58.9 × 10⁻¹⁶ Ω m² in the ab plane and 9700 along c, with a harmonic mean of 88.0. A product of over 999 isn't given as a value, since it is only rough, and the k-mesh's noise can make it far too low.", "The mean plasma frequency is 0.00 eV for the majority spin and 0.97 eV for the minority spin, which add in squares. In these sums the two spins have 0.00 and 0.20 states per eV and atom. With one relaxation time, the current's spin polarisation is 100%, in favour of the minority spin.", "A plasma frequency under 0.2 eV may be mostly the k-mesh's noise.", "The remaining notes are on the crystal's structure and ground state.", "The magnetic order is undecided, since the lowest states are too close to rank with confidence.", "By the formula's charges, its Ir has four 5d electrons, and in an octahedron spin–orbit coupling usually leaves such an ion with no moment (J = 0). So the real crystal may well have no moments on Ir, and no order of them. In our tests K₂OsBr₆ and Ba₂YIrO₆ kept their moments even with the coupling, though both are really non-magnetic (Warzanowski et al., doi:10.1103/PhysRevB.108.125120, 2023; and Hammerath et al., arXiv:1707.06027, 2017)."]}, "run_times": {"this_property": ["r²SCAN single point with band energies, 6 runs (12 atoms, 594 k-points, spin-polarised): from 21 s (bands at 320 k-points) to 64 s (bands at 836 k-points) on 16 vCPUs, summing to 4.0 min.", "BoltzTraP2, band interpolation and Boltzmann transport, 3 runs (12 atoms, 5 bands): from 3 s (244 irreducible k-points) to 13 s (1,673 irreducible k-points) on 4 vCPUs, summing to 20 s.", "Together these used 66 vCPU-minutes."]}}